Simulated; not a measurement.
{"formula": "Ag2SeBr5", "space_group": "Cmcm", "property": "electric field gradients and quadrupole couplings", "method": {"name": "r²SCAN+rVV10", "program": "dft", "known_error": "In our tests on 74 crystals, 83 quadrupole couplings of various elements lay typically 10% from the measured ones, and within 25% four times in five, though small ones can be far off."}, "notes": ["The gradients are for atoms at rest. Vzz is the tensor's principal value of largest size. A coupling is the size of eQVzz/h, for the isotope's tabulated quadrupole moment Q (Stone, IAEA, INDC(NDS)-0833, 2021). A site's number counts its element's sites in the structure's order."], "caution": "Some of these results are doubtful; see the notes after them.", "structure": {"cell": {"a": 5.789, "b": 12.212, "c": 12.787}, "sites": [["Ag", "8f", 0, 0.1859, 0.0614], ["Se", "4c", 0, 0.7946, 0.25], ["Br", "4c", 0, 0.2882, 0.25], ["Br", "8f", 0, 0.0564, 0.6169], ["Br", "8f", 0, 0.3538, 0.5928]], "relaxed_in": "r²SCAN+rVV10", "starting_structure": "a calculated one from the Alexandria database"}, "values": {"sites": {"Ag": {"Vzz_1e21_V_per_m2": -5.13, "asymmetry": 0.33}, "Se": {"Vzz_1e21_V_per_m2": -47.4, "asymmetry": 0.02}, "Br1": {"Vzz_1e21_V_per_m2": 31.2, "asymmetry": 0.76, "Vzz_axis": "along a (towards a neighbouring Se)", "isotope": "79Br", "quadrupole_coupling_size_MHz": 233, "highest_NQR_line_MHz": 127}, "Br2": {"Vzz_1e21_V_per_m2": 53.5, "asymmetry": 0.39, "Vzz_axis": "towards a neighbouring Se", "isotope": "79Br", "quadrupole_coupling_size_MHz": 399, "highest_NQR_line_MHz": 205}, "Br3": {"Vzz_1e21_V_per_m2": 22.8, "asymmetry": 0.26, "Vzz_axis": "towards a neighbouring Se", "isotope": "79Br", "quadrupole_coupling_size_MHz": 170, "highest_NQR_line_MHz": 86.1}}}, "ground_state": {"method": "r²SCAN+rVV10", "program": "dft", "energy_above_hull_meV_per_atom": 67, "magnetic_order": "none"}, "notes_on_the_results": {"notes": ["By Löwdin's projections, Br1's p orbital along the axis of Vzz holds 1.56 electrons, and the two across it 1.88 each on average; Br2's p orbital along the axis of Vzz holds 1.42 electrons, and the two across it 1.92 each on average; Br3's p orbital along the axis of Vzz holds 1.63 electrons, and the two across it 1.88 each on average. These counts move charge from anions to cations, so they compare only between sites with like neighbours, and to about 0.03 electron. In our tests such counts followed large changes of a gradient, but not always those of about 10%.", "At Ag and Se, a coarser mesh of k-points may change the gradient by up to a quarter, or by 0.04 × 10²¹ V/m² where it is small.", "The remaining notes are on the crystal's structure and ground state.", "The crystal's relaxation moved far from the starting structure.", "In our runs, under 1% of the halogen-rich crystals that began from a measured structure were metals without moments. So the real crystal may distort, split its valences or take moments, and have a gap, though HSE06 seldom opened one in such a metal's own structure."]}, "run_times": {"this_property": ["r²SCAN+rVV10 single point with electric field gradients, 2 runs (16 atoms): 18 s (192 k-points) and 26 s (432 k-points) on 16 vCPUs (Intel Xeon).", "r²SCAN+rVV10 single point (16 atoms, 192 k-points): 35 s on 16 vCPUs (Intel Xeon).", "Together these used 21 vCPU-minutes."]}}